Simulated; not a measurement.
{"formula": "NbVO5", "space_group": "Pnma", "property": "Seebeck coefficient against doping and temperature", "of": {"carriers": "holes"}, "method": {"name": "Boltzmann equation at a constant relaxation time, on HSE06's bands with spin–orbit coupling, as our own script fitted them to its levels and r²SCAN's", "program": "The DFT code and BoltzTraP2 26.3.1", "known_error": "In our only tests with gaps over 1 eV in r²SCAN, on three oxides and TiCoSb, whose gaps reach 2.2 eV, it fell short of all 14 measured coefficients, typically by a third. Our checks add no k-points between the lines that a note describes, so a value can occasionally be off by several times what they show, above all where many bands cross near an edge, as in a supercell."}, "notes": ["Each mass is that of one parabolic band with as many holes and the same conductivity or Seebeck coefficient.", "The values without an axis are for grains of all orientations side by side.", "While one sign of carrier conducts, the coefficient depends on how the relaxation time changes with energy, and not on its length. The second set of values has scattering in proportion to the density of states, which in doped crystals missed measurements by more, nearly always falling short, and sometimes had the wrong sign.", "Doping only moves the Fermi level in the static crystal's bands, which is crude at 10²¹ per cm³. Phonon drag and polarons are left out, and whether the crystal can be so doped or so heated isn't calculated.", "The remaining notes are on the crystal's structure and ground state.", "In our tests on thirteen oxides of pentavalent V, the gap in r²SCAN was from 13% narrower than the measured one to 30% wider, and more often wider."], "caution": "Some of these results are doubtful; see the notes after them.", "values": {"net_doping_per_cm3": [1e+18, 1e+19, 1e+20, 1e+21], "seebeck_coefficient_microvolt_per_K": {"300 K": [672, 474, 277, 100], "600 K": [746, 548, 350, 159], "900 K": [789, 591, 393, 198]}, "seebeck_coefficient_with_scattering_by_density_of_states_microvolt_per_K": {"300 K": [637, 439, 242, 80], "600 K": [713, 515, 318, 129], "900 K": [753, 555, 357, 161]}, "seebeck_coefficient_by_axis_microvolt_per_K": {"a": {"300 K": [679, 481, 285, 97], "600 K": [792, 594, 398, 224], "900 K": [881, 683, 486, 299]}, "b": {"300 K": [686, 487, 291, 112], "600 K": [749, 551, 352, 154], "900 K": [780, 581, 383, 184]}, "c": {"300 K": [642, 443, 245, 63], "600 K": [724, 526, 329, 150], "900 K": [780, 581, 384, 196]}}, "conductivity_over_relaxation_time_1e18_per_ohm_m_s": {"300 K": [0.011, 0.11, 1.1, 9.4], "600 K": [0.009, 0.09, 0.89, 8.0], "900 K": [0.0073, 0.073, 0.72, 6.6]}, "conductivity_over_relaxation_time_by_axis_1e18_per_ohm_m_s": {"a": {"300 K": [0.0019, 0.019, 0.19, 1.7], "600 K": [0.0018, 0.018, 0.18, 1.7], "900 K": [0.002, 0.02, 0.2, 2.1]}, "b": {"300 K": [0.022, 0.22, 2.2, 21], "600 K": [0.019, 0.19, 1.9, 17], "900 K": [0.015, 0.15, 1.5, 13]}, "c": {"300 K": [0.01, 0.1, 1.0, 6.1], "600 K": [0.0066, 0.065, 0.64, 5.1], "900 K": [0.0049, 0.049, 0.48, 4.3]}}, "fermi_level_below_the_valence_band_top_eV": {"300 K": [-0.15, -0.09, -0.02, 0.07], "600 K": [-0.34, -0.22, -0.1, 0.04], "900 K": [-0.56, -0.38, -0.2, -0.01]}, "conductivity_mass_in_electron_masses": {"300 K": [2.5, 2.5, 2.5, 3.0], "600 K": [3.1, 3.1, 3.2, 3.5], "900 K": [3.9, 3.9, 3.9, 4.3]}, "seebeck_mass_in_electron_masses": {"300 K": [4.0, 4.0, 3.9, 3.6], "600 K": [3.5, 3.5, 3.5, 3.3], "900 K": [3.3, 3.3, 3.3, 3.2]}, "highest_power_factor_over_relaxation_time_1e10_W_per_m_K2_s": {"300 K": 12, "600 K": 20, "900 K": 26}, "doping_at_that_power_factor_per_cm3": {"300 K": 4e+20, "600 K": 8e+20, "900 K": 1e+21}, "seebeck_coefficient_at_that_power_factor_microvolt_per_K": {"300 K": 166, "600 K": 177, "900 K": 198}, "gap_of_these_bands_eV": 3.27}, "structure": {"cell": {"a": 11.901, "b": 5.557, "c": 6.983}, "sites": [["Nb", "4c", 0.0588, 0.25, 0.1564], ["V", "4c", 0.346, 0.25, 0.9704], ["O", "4a", 0, 0, 0], ["O", "4c", 0.2045, 0.25, 0.0285], ["O", "4c", 0.4235, 0.25, 0.1773], ["O", "8d", 0.1237, 0.5012, 0.3425]], "relaxed_in": "r²SCAN", "starting_structure": "a calculated one from the Materials Cloud three-dimensional crystals database, as copied in the data set Massive Atomic Diversity"}, "ground_state": {"method": "r²SCAN", "program": "dft", "energy_above_hull_meV_per_atom": 0, "magnetic_order": "none"}, "notes_on_the_results": {"notes": ["The bands are r²SCAN's, corrected by a fit to HSE06's own levels at 35 k-points. Near the edges the fit misses a point that is left out of it by about 2 meV, on average.", "The bands have a gap of 3.27 eV, against a gap of 2.33 eV in r²SCAN with spin–orbit coupling.", "Within 0.3 eV of their top, the valence bands have maxima at the zone-boundary point k = (0.5, 0, 0.5) (one valley, shared by 2 bands), at Γ (one valley, 0.07 eV lower), at a point near k = (0, 0, 0.35) (2 valleys, 0.14 eV lower), at a point near k = (0.5, 0, 0.27) (2 valleys, 0.20 eV lower) and further off at other points. Here k is in the reciprocal axes of the conventional cell. Valleys with a barrier of under 15 meV between them count as one. Where two bands cross, the interpolation can make the crossing look like a valley.", "The sums count the calculated bands' states within 1.2 eV of the band edges, with BoltzTraP2's limit on the Fermi function's argument (fd._FD_XMAX) set to 60. For the second set, our script finds the mean squared velocity at each energy in bins of 0.005 meV, on up to eight randomly shifted k-meshes.", "BoltzTraP2 interpolated the bands from 378 k-points that symmetry leaves distinct, and misses further points near the edges by about 2 meV. The crystal's lattice planes lie up to 11.9 Å apart, so each k-point near a band edge was put on a line of 16 across the zone, at right angles to those planes. As a check, the sums were repeated with lines of half as many, and with a Fourier series that is smoother from one line to the next, each time with other random shifts. That changes the given tables of Seebeck coefficients and conductivities by 5% or less, with a coefficient's size taken as at least 86 μV/K and at most 500.", "The highest power factor is sought among the dopings of 10¹⁷ to 10²¹ per cm³ that give the coefficient the carriers' own sign, and leave the Fermi level within 0.5 eV of the gap. At 900 K it is still rising at one of those limits."]}, "run_times": {"this_property": ["r²SCAN+SOC single point with band energies, 10 runs (28 atoms, 24 k-points): from 20 s (bands at 5 k-points) to 2.2 min (bands at 58 k-points) on 16 vCPUs, summing to 10 min.", "Gaussian-process model of a hybrid's correction to the bands, 3 runs: 1 to 2 s each on 4 vCPUs (AMD EPYC), summing to 5 s.", "HSE06+SOC single point with band energies, 4 runs (28 atoms, 8 k-points, light settings): from 95 s (bands at 6 k-points) to 2.6 min (bands at 9 k-points) on 32 vCPUs (AMD EPYC), summing to 8.3 min.", "BoltzTraP2, band interpolation and Boltzmann transport, 3 runs (28 atoms): from 30 s (21 bands, 205 irreducible k-points) to 35 s (22 bands, 378 irreducible k-points) on 4 vCPUs (Intel Xeon), summing to 98 s.", "BoltzTraP2, band interpolation and search for valleys (28 atoms, 22 bands, 93 irreducible k-points): 4 s on 4 vCPUs (Intel Xeon).", "Together these used 7.3 vCPU-hours."]}}